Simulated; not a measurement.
{"formula": "Sc6Ru5Sn", "space_group": "Immm", "property": "electric field gradients and quadrupole couplings", "method": {"name": "r²SCAN", "program": "dft", "known_error": "In our tests on 74 crystals, 83 quadrupole couplings of various elements lay typically 10% from the measured ones, and within 25% four times in five, though small ones can be far off."}, "notes": ["The gradients are for atoms at rest. Vzz is the tensor's principal value of largest size. A coupling is the size of eQVzz/h, for the isotope's tabulated quadrupole moment Q (Stone, IAEA, INDC(NDS)-0833, 2021). A site's number counts its element's sites in the structure's order.", "Spin–orbit coupling is left out, which can move the gradients at and beside Sn. In our tests it moved some heavy elements' by next to nothing, and Bi's in Bi₂Se₃ by over half."], "caution": "Some of these results are doubtful; see the notes after them.", "structure": {"cell": {"a": 4.564, "b": 6.613, "c": 13.639}, "sites": [["Sc", "4g", 0, 0.2254, 0], ["Sc", "8l", 0, 0.2623, 0.3256], ["Ru", "2b", 0, 0.5, 0.5], ["Ru", "4i", 0, 0, 0.1682], ["Ru", "4j", 0.5, 0, 0.3391], ["Sn", "2c", 0.5, 0.5, 0]], "relaxed_in": "r²SCAN", "starting_structure": "a calculated one from the Alexandria database"}, "values": {"sites": {"Sc1": {"Vzz_1e21_V_per_m2": -1.21, "asymmetry": 1.0, "isotope": "45Sc", "quadrupole_coupling_size_MHz": 6.42, "highest_NQR_line_MHz": 1.23}, "Sc2": {"Vzz_1e21_V_per_m2": 0.98, "asymmetry": 0.09, "Vzz_axis": "along its bonds to Ru and Sn", "isotope": "45Sc", "quadrupole_coupling_size_MHz": 5.22, "highest_NQR_line_MHz": 1.12}, "Ru1": {"Vzz_1e21_V_per_m2": 8.39, "asymmetry": 0.65, "isotope": "101Ru", "quadrupole_coupling_size_MHz": 93.3, "highest_NQR_line_MHz": 26.2}, "Ru2": {"Vzz_1e21_V_per_m2": 0.73, "asymmetry": 0.34, "isotope": "101Ru", "quadrupole_coupling_size_MHz": 8.1, "highest_NQR_line_MHz": 2.38}, "Ru3": {"Vzz_1e21_V_per_m2": -3.65, "asymmetry": 0.28, "isotope": "101Ru", "quadrupole_coupling_size_MHz": 40.6, "highest_NQR_line_MHz": 12.0}, "Sn": {"Vzz_1e21_V_per_m2": 3.96, "asymmetry": 0.3}}}, "ground_state": {"method": "r²SCAN", "program": "dft", "energy_above_hull_meV_per_atom": 0, "magnetic_order": "none"}, "notes_on_the_results": {"notes": ["At Ru1, Ru2, Ru3 and Sn, a coarser mesh of k-points may change the gradient by up to a quarter, or by 0.04 × 10²¹ V/m² where it is small.", "Where the asymmetry is near 1, Vzz's sign and axis say little."]}, "run_times": {"this_property": ["r²SCAN single point with electric field gradients (12 atoms, 960 k-points): 19 s on 16 vCPUs (AMD EPYC).", "r²SCAN single point with electric field gradients (12 atoms, 432 k-points): 31 s on 4 vCPUs (AMD EPYC).", "Together these used 7.1 vCPU-minutes."]}}